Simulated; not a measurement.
{"formula": "WSi2O6", "space_group": "C2/c", "property": "vacancy", "of": {"defect": "Si vacancy", "charge": 0}, "method": {"name": "r²SCAN+U (U = 3 eV on W) supercell, relaxed in a fixed cell", "program": "dft", "known_error": ""}, "notes": ["Only the neutral defect was calculated, though in a crystal with a gap a charged one may cost less.", "The values leave out spin–orbit coupling.", "The remaining notes are on the crystal's structure and ground state.", "The gap in r²SCAN+U may be too narrow, but a U on Mo or W can also open a gap in a crystal that is really a metal.", "The magnetic orders were compared without spin–orbit coupling, which is strong on W, and can change which is lowest.", "r²SCAN+U can choose the wrong magnetic order, or give one to a crystal that really has none."], "caution": "Some of these results are doubtful; see the notes after them.", "values": {"formation_energy_with_its_atom_put_in_its_element_eV": null, "element_as": null, "change_of_net_moment_muB": null}, "structure": {"cell": {"a": 9.724, "b": 9.093, "c": 5.373, "beta": 110.65}, "sites": [["W", "4e", 0, 0.1061, 0.25], ["Si", "8f", 0.1933, 0.4187, 0.2457], ["O", "8f", 0.1237, 0.0641, 0.6352], ["O", "8f", 0.1397, 0.2516, 0.2082], ["O", "8f", 0.1387, 0.4977, 0.4636]], "relaxed_in": "r²SCAN+U (U = 3 eV on W)", "starting_structure": "a calculated one from the Alexandria database"}, "ground_state": {"method": "r²SCAN+U", "program": "dft", "energy_above_hull_meV_per_atom": 84, "magnetic_order": "ferromagnetic", "kind_of_order_is_decided_in_this_method": false}, "notes_on_the_results": {"notes": ["Those differ slightly, which adds to the error of any difference between the runs, and can by itself fail a check.", "Its energy isn't settled. With the atom put back, the supercell doesn't return to the crystal's state, but stays 3.19 eV above it. In a supercell of 108 atoms that repeats every 10.6 Å, the calculation gave 3.85 eV for the vacancy, against Si (space group Fd-3m). Relaxed again without the vacancy, the supercell stays 3.19 eV above the undistorted crystal, so the vacancy is set against the undistorted one, with only 0.05 eV taken off for that. The cell's net moment changed by −4.00 μB. A lone vacancy's energy in this crystal may be very different, so nothing here counts as a value. A learned potential (PET-OMat) gave DFT its first guess. Five further starting structures for DFT had a new bond or two between the vacancy's anions, or one anion moved into the empty site. Those gave no clearly lower form.", "The remaining notes are on the crystal's structure and ground state.", "Started from a learned potential's guess instead, DFT relaxes the crystal into another form, with space group C2/c and 11.99 Å³ per atom, which is 10 meV per atom lower.", "Another structure of this formula, one from the Materials Project in space group C2/c too, with much the same sites but 3% smaller in volume, lies 10 meV per atom below the crystal.", "The magnetic order is undecided, since the lowest states are too close to rank with confidence.", "The gap depends on the order: in r²SCAN+U and on the same k-points, another state, with opposed spins and no net moment, has a gap that is 0.06 eV wider.", "A U works against bonds between atoms of Mo or W, and favours moments in their place. In this crystal, atoms of Mo or W have moments, and their polyhedra share edges or faces. Not all such neighbours really bond. But if these do, their moments, their couplings and the gap may be false, and a form with shorter bonds may be more stable. An oxide may also seem much more stable than it is: of 36 with such moments, the U lowered the energy above the hull in 28, and by over 100 meV per atom in 11."]}, "run_times": {"this_property": ["The learned potential PET-OMat, relaxations of a supercell with a vacancy (107 atoms, 1 defect position): 4.6 min on 16 vCPUs (AMD EPYC).", "r²SCAN+U relaxation in a fixed cell, 19 runs (107 atoms, 4 k-points, spin-polarised): from 2.3 min (10 steps) to 11 min (39 steps) on 16 vCPUs, summing to 2.1 h.", "r²SCAN+U single point, 2 runs (18 atoms, spin-polarised): 15 s (24 k-points) and 55 s (72 k-points) on 4 vCPUs (Intel Xeon).", "r²SCAN+U single point, 2 runs (12 k-points, spin-polarised): 1.7 min (107 atoms) and 2.3 min (108 atoms) on 16 vCPUs (AMD EPYC).", "r²SCAN+U relaxation in a fixed cell (108 atoms, 4 k-points, spin-polarised, 14 steps): 32 min on 16 vCPUs (AMD EPYC).", "Together these used 44 vCPU-hours.", "Its runs, timed or not, include those on the perfect crystal, but not any shared ones behind its element's energy."]}}